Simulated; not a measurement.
{"formula": "PbCr4S8", "space_group": "C2/m", "property": "magnetic ground state among collinear orders", "method": {"name": "r²SCAN", "program": "dft", "known_error": "On metals of V to Ni other than oxides and halides in our tests, it told rightly whether a magnet has a net moment or is an antiferromagnet in 82 of 96, made strong magnets' net moments 14% too large on average, and gave moments to 13 of 22 that have no magnetic order. Its competing phases and elements may have used any of our builds. Put on one zero, their energies agreed within 0.13 meV per atom in nine of ten, but about one magnetic run in fifty ended in another state."}, "notes": ["The moments are spins alone, and a site's is that within a sphere whose radius is about 0.4 of its atom's shortest bond.", "A label such as Cr1 counts that element's sites, in the structure's order.", "The values with spin–orbit coupling rest on a further run, with no atom moved and the spins started along c. All the others leave it out.", "The polarisation is averaged over about 0.1 eV.", "In our tests r²SCAN made most magnetic metals' net moments too large, a few by over half. A weak moment can be several times too large, and even a large one may not be real.", "Without a U, r²SCAN can turn an insulating sulfide or selenide with moments into a metal, as r²SCAN did GaV₄S₈ in our tests, though most such metals had no gap in HSE06 either."], "caution": "Some of these results are doubtful; see the notes after them.", "structure": {"cell": {"a": 11.854, "b": 6.831, "c": 8.957, "beta": 129.28}, "sites": [["Pb", "2a", 0, 0, 0], ["Cr", "4h", 0, 0.2706, 0.5], ["Cr", "4i", 0.2603, 0, 0.5119], ["S", "4i", 0.0002, 0, 0.3262], ["S", "4i", 0.4832, 0, 0.2923], ["S", "8j", 0.2404, 0.2461, 0.3066]], "relaxed_in": "r²SCAN", "starting_structure": "a calculated one from the Alexandria database"}, "values": {"magnetic_order": "ferromagnetic", "kind_of_order_is_decided_in_this_method": false, "net_moment_μB_per_formula_unit": 10.0, "magnetisation_T": 0.42, "site_moments_μB": {"Cr1": 2.55, "Cr2": 2.6, "S1": -0.18, "S2": -0.18, "S3": -0.14}, "spin_polarisation_at_fermi_level_percent": 96, "whole_band_gap_of_the_insulating_spin_eV": 1.4, "with_spin_orbit": {"sizes_of_spin_moments_μB": {"Cr": 2.58, "S": 0.16}, "net_spin_moment_μB_per_formula_unit": 10.0}, "without_it_on_the_same_k_points": {"sizes_of_spin_moments_μB": {"Cr": 2.58, "S": 0.16}, "net_spin_moment_μB_per_formula_unit": 10.0}, "list_of_orders": [{"order": "spins opposed in none of the Cr1–Cr1 pairs at 3.13 Å, none of the Cr1–Cr2 pairs at 3.31 Å, none of the Cr2–Cr2 pairs at 3.42 Å and all at 6.77 Å", "energy_meV_per_magnetic_atom": -0.6}, {"order": "parallel spins", "energy_meV_per_magnetic_atom": 0}, {"order": "spins opposed in none of the Cr1–Cr1 pairs at 3.13 Å, all of the Cr1–Cr2 pairs at 3.31 Å, all of the Cr2–Cr2 pairs at 3.42 Å and none at 6.77 Å", "energy_meV_per_magnetic_atom": 49}, {"order": "spins opposed in all of the Cr1–Cr1 pairs at 3.13 Å, half of the Cr1–Cr2 pairs at 3.31 Å, half of the Cr2–Cr2 pairs at 3.42 Å and all at 6.77 Å", "energy_meV_per_magnetic_atom": 53}]}, "ground_state": {"method": "r²SCAN", "program": "dft", "energy_above_hull_meV_per_atom": 45}, "notes_on_the_results": {"notes": ["By their coarse meshes of k-points, the list's energies can be several meV off.", "The magnetic order is undecided, since the lowest states are too close to rank with confidence. One of them has opposed spins and no net moment, and the values are for another.", "No state is clearly lower than this one, of those found from 24 collinear starts. The list's distances and energies, per Cr, are from rougher runs with fewer k-points, on the structure relaxed from parallel spins. With the full k-points, and relaxed only where that promised a gain, the best other state lies 0.1 meV per Cr lower. That is so slight that parallel spins are shown by convention. The list leaves out further states, from +51 up.", "It is a half-metal, with its gap in the minority spin."]}}